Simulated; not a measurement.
{"formula": "Y5SbTe5", "space_group": "C2/m", "property": "plasma frequency and Fermi velocity", "method": {"name": "r²SCAN+rVV10", "program": "The DFT code and BoltzTraP2 26.3.1", "known_error": "In our tests on 28 metals, its plasma frequencies missed the measured ones by 13% in the median and were mostly too high, most of all in the magnets Fe and FeSn, at 1.7 and 2.6 times the measured."}, "notes": ["BoltzTraP2 interpolated the bands from 516 irreducible k-points. The sums over the Fermi surface are at 300 K, without spin–orbit coupling. The plasma frequency is Drude's, unscreened. All electrons are taken to have one mean free path λ, which isn't calculated. Correlations that make electrons heavier are left out."], "values": {"plasma_frequency_eV": 3.33, "rms_fermi_velocity_1e5_m_per_s": 6.53, "resistivity_times_mean_free_path_1e-16_ohm_m2": 29.9, "lowest_plasma_frequency_eV": 2.93, "highest_plasma_frequency_eV": 3.64, "resistivity_times_mean_free_path_along_best_axis_1e-16_ohm_m2": 26.0, "resistivity_times_mean_free_path_along_worst_axis_1e-16_ohm_m2": 36.4}, "structure": {"cell": {"a": 13.679, "b": 6.145, "c": 8.643, "beta": 108.38}, "sites": [["Y", "2a", 0, 0, 0], ["Y", "4i", 0.3368, 0, 0.1689], ["Y", "4i", 0.3374, 0, 0.6684], ["Sb", "2b", 0, 0.5, 0], ["Te", "2d", 0, 0.5, 0.5], ["Te", "4i", 0.1648, 0, 0.3372], ["Te", "4i", 0.1658, 0, 0.8289]], "relaxed_in": "r²SCAN+rVV10", "starting_structure": "a calculated one from the Alexandria database"}, "ground_state": {"method": "r²SCAN+rVV10", "program": "dft", "energy_above_hull_meV_per_atom": 0, "magnetic_order": "none"}, "notes_on_the_results": {"notes": ["The plasma frequency is 3.64 eV along b, 3.39 at 19° from the normal to the ab plane and 2.93 at 19° from a, with a root mean square of 3.33. On their own k-mesh, these sums have 0.31 states per eV and atom at the Fermi level.", "The resistivity times λ is 26.0 × 10⁻¹⁶ Ω m² along b, 29.0 at 17° from the normal to the ab plane and 36.4 at 17° from a, with a harmonic mean of 29.9."]}, "run_times": {"this_property": ["r²SCAN+rVV10 single point with band energies, 5 runs (11 atoms, 162 k-points): from 15 s (bands at 72 k-points) to 34 s (bands at 516 k-points) on 16 vCPUs (AMD EPYC), summing to 2.0 min.", "BoltzTraP2, band interpolation and Boltzmann transport, 3 runs (11 atoms, 5 bands): from 4 s (72 irreducible k-points) to 4 s (516 irreducible k-points) on 4 vCPUs (AMD EPYC), summing to 12 s.", "Together these used 33 vCPU-minutes."]}}